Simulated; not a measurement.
{"formula": "Cs3AcNp2Te6", "space_group": "C2/m", "property": "Mössbauer parameters", "of": {"nucleus": "237Np"}, "method": {"name": "r²SCAN+rVV10", "program": "dft", "known_error": "In our tests its isomer shifts missed 6 measured ones by 6 mm/s on average, of a range of 92."}, "notes": ["The parameters are for atoms at rest. They are calculated with harder PAW data than usual. Velocities are for the γ ray of 59.54 keV. The coupling is eQVzz, for the ground level's tabulated quadrupole moment Q of +3886 mb (Stone, IAEA, INDC(NDS)-0833, 2021).", "The isomer shift is against NpAl₂, from the density at the nucleus by a straight line that is fitted to the measured shifts of 6 sites. So few sites, of which only one is in a metal, make the known error itself unsure. The one of Np(VI) was missed by 16 mm/s when it was left out of the fit. We haven't compared this nucleus's calculated couplings with measured ones.", "Spin–orbit coupling is left out, which can move the gradients at and beside Np and Te. In our tests it moved some heavy elements' by next to nothing, and Bi's in Bi₂Se₃ by over half.", "The gradients are those of the magnetic state, whose order, uneven filling of the orbitals or slight distortion can give a site a gradient or an asymmetry that the structure's symmetry forbids.", "The remaining notes are on the crystal's structure and ground state.", "A partly filled 5f shell has several states in r²SCAN, and a calculation can end in one that is up to 0.1 eV per atom above the lowest, with another gap and another ranking of the magnetic orders.", "The ground state's moments on neptunium are the spins alone, without the orbital moments that spin–orbit coupling brings. The real moments on neptunium, and their order, may be quite different, or they may vanish.", "Spin–orbit coupling, which is left out, splits the 5f bands of neptunium, and may change the band gap markedly.", "With moments on an open 5f shell, the gap in r²SCAN+rVV10 was typically one to two thirds of HSE06's in our tests, both without spin–orbit coupling, which may narrow them.", "r²SCAN+rVV10 can choose the wrong magnetic order, or give one to a crystal that really has none."], "caution": "The crystal's structure or ground state is in some doubt; see the notes after the results.", "structure": {"cell": {"a": 8.148, "b": 14.143, "c": 9.285, "beta": 107.18}, "sites": [["Cs", "2a", 0, 0, 0], ["Cs", "4g", 0, 0.3374, 0], ["Ac", "2d", 0, 0.5, 0.5], ["Np", "4h", 0, 0.1673, 0.5], ["Te", "4i", 0.2193, 0, 0.6968], ["Te", "8j", 0.2394, 0.3274, 0.6992]], "relaxed_in": "r²SCAN+rVV10", "starting_structure": "a calculated one from the Alexandria database"}, "values": {"sites": {"Np": {"isomer_shift_mm_per_s": 25, "quadrupole_coupling_mm_per_s": null}}}, "ground_state": {"method": "r²SCAN+rVV10", "program": "dft", "energy_above_hull_meV_per_atom": 6, "magnetic_order": "ferromagnetic", "kind_of_order_is_decided_in_this_method": false}, "notes_on_the_results": {"notes": ["At Np the calculation gives a quadrupole coupling eQVzz of +10.48 mm/s, from Vzz = +5.35 at 57° to its shortest bond (to Te) and η = 0.18, with Vzz in 10²¹ V/m².", "No quadrupole coupling is given as a value, since the f shell may be partly filled, and this calculation can't be relied on for which of its orbitals are filled.", "No hyperfine field is given, since at Np it usually comes mostly from the 5f electrons' orbital moment, which needs spin–orbit coupling.", "The remaining notes are on the crystal's structure and ground state.", "The magnetic order is undecided, since the states that were compared may fill their orbitals differently."]}, "run_times": {"this_property": ["r²SCAN+rVV10 single point with electric field gradients (12 atoms, 96 k-points, spin-polarised, 800 eV cutoff): 4.5 min on 16 vCPUs (Intel Xeon)."]}}